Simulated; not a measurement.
{"formula": "LiIrSn4", "space_group": "I4/mcm", "property": "Seebeck coefficient against doping and temperature", "of": {"carriers": "electrons"}, "method": {"name": "Boltzmann equation at a constant relaxation time, on HSE06's bands with spin–orbit coupling, as our own script fitted them to its levels and r²SCAN's", "program": "The DFT code and BoltzTraP2 26.3.1", "known_error": "In our tests on five undoped semimetals at 300 K, it had the wrong sign in two, and missed the measured coefficients by 8 to 79 μV/K, while it gave another, Fe₂VAl, a false gap of about 1 eV. In later tests with the DFT code on ScAs and WSi₂, whose bands overlap by over 1 eV, it had the right signs, and missed their small coefficients by up to 7 μV/K. Our only test on a doped crystal whose bands overlap by over 0.1 eV in r²SCAN was Cu₃SbSe₄, which is really a semiconductor, and there it missed measured coefficients by up to 370 μV/K."}, "notes": ["BoltzTraP2 interpolated the bands from 624 k-points that symmetry leaves distinct, and misses further points near the edges by about 7 meV.", "Each mass is that of one parabolic band with as many electrons and the same conductivity or Seebeck coefficient. Those are of the electrons alone, and count the undoped crystal's own among them.", "The values without an axis are for grains of all orientations side by side.", "While one sign of carrier conducts, the coefficient depends on how the relaxation time changes with energy, and not on its length. The second set of values has scattering in proportion to the density of states, which in doped crystals missed measurements by more, nearly always falling short, and sometimes had the wrong sign. Among undoped semimetals it had the measured sign in CoSi, NbP, NbAs, TaAs and ScAs, but on r²SCAN's bands not in Fe₂VAl.", "Doping only moves the Fermi level in the static crystal's bands, which is crude at 10²¹ per cm³. Phonon drag and polarons are left out, and whether the crystal can be so doped or so heated isn't calculated."], "caution": "Some of these results are doubtful; see the notes after them.", "values": {"net_doping_per_cm3": [1e+18, 1e+19, 1e+20, 1e+21], "seebeck_coefficient_microvolt_per_K": {"300 K": [-21, -21, -25, -23], "600 K": [-20, -20, -24, -34], "900 K": [-14, -15, -18, -34]}, "seebeck_coefficient_with_scattering_by_density_of_states_microvolt_per_K": {"300 K": [-3, -3, -7, -21], "600 K": [16, 16, 10, -18], "900 K": [32, 32, 28, -1]}, "seebeck_coefficient_by_axis_microvolt_per_K": {"a": {"300 K": [-15, -15, -16, -19], "600 K": [-23, -23, -25, -32], "900 K": [-26, -26, -28, -41]}, "c": {"300 K": [-24, -25, -30, -24], "600 K": [-18, -19, -24, -35], "900 K": [-9, -9, -13, -31]}}, "conductivity_over_relaxation_time_1e18_per_ohm_m_s": {"300 K": [120, 120, 130, 190], "600 K": [140, 140, 140, 180], "900 K": [150, 150, 160, 180]}, "conductivity_over_relaxation_time_by_axis_1e18_per_ohm_m_s": {"a": {"300 K": [65, 65, 67, 86], "600 K": [68, 68, 70, 86], "900 K": [72, 72, 74, 88]}, "c": {"300 K": [240, 240, 250, 400], "600 K": [280, 280, 290, 380], "900 K": [320, 320, 320, 380]}}, "undoped_seebeck_coefficient_microvolt_per_K": {"300 K": -21, "600 K": -19, "900 K": -14}, "undoped_seebeck_coefficient_with_scattering_by_density_of_states_microvolt_per_K": {"300 K": -3, "600 K": 16, "900 K": 33}, "undoped_seebeck_coefficient_by_axis_microvolt_per_K": {"a": {"300 K": -15, "600 K": -23, "900 K": -26}, "c": {"300 K": -24, "600 K": -18, "900 K": -9}}, "undoped_conductivity_over_relaxation_time_1e18_per_ohm_m_s": {"300 K": 120, "600 K": 140, "900 K": 150}, "undoped_conductivity_over_relaxation_time_by_axis_1e18_per_ohm_m_s": {"a": {"300 K": 65, "600 K": 68, "900 K": 72}, "c": {"300 K": 240, "600 K": 280, "900 K": 320}}, "undoped_carriers_of_each_sign_per_cm3": {"300 K": 3.9e+20, "600 K": 4.7e+20, "900 K": 5.8e+20}, "fermi_level_above_the_conduction_band_bottom_eV": {"300 K": [0.25, 0.25, 0.27, 0.36], "600 K": [0.25, 0.25, 0.26, 0.36], "900 K": [0.24, 0.24, 0.25, 0.35]}, "conductivity_mass_in_electron_masses": {"300 K": [0.19, 0.19, 0.19, 0.21], "600 K": [0.2, 0.2, 0.2, 0.23], "900 K": [0.23, 0.23, 0.23, 0.26]}, "seebeck_mass_in_electron_masses": {"300 K": [1.7, 1.7, 1.8, 1.4], "600 K": [1.5, 1.5, 1.5, 1.3], "900 K": [1.3, 1.3, 1.3, 1.2]}, "highest_power_factor_over_relaxation_time_1e10_W_per_m_K2_s": {"300 K": 14, "600 K": 22, "900 K": 21}, "doping_at_that_power_factor_per_cm3": {"300 K": 5e+20, "600 K": 8e+20, "900 K": 1e+21}, "seebeck_coefficient_at_that_power_factor_microvolt_per_K": {"300 K": -30, "600 K": -35, "900 K": -34}, "overlap_of_these_bands_eV": 0.69}, "structure": {"cell": {"a": 6.62, "c": 11.399}, "sites": [["Li", "4c", 0, 0, 0], ["Ir", "4a", 0, 0, 0.25], ["Sn", "16l", 0.1578, 0.6578, 0.135]], "relaxed_in": "r²SCAN", "starting_structure": "a measured one from the Crystallography Open Database"}, "ground_state": {"method": "r²SCAN", "program": "dft", "energy_above_hull_meV_per_atom": 0, "magnetic_order": "none"}, "notes_on_the_results": {"notes": ["The bands are r²SCAN's, corrected by a fit to HSE06's own levels at 59 k-points. Near the edges the fit misses a point that is left out of it by about 12 meV, on average.", "The bands have an overlap of 0.69 eV, against an overlap of 0.64 eV in r²SCAN with spin–orbit coupling. A narrow gap or an overlap can change much with the method, and these results with it. HSE06 was made self-consistent on a thin k-mesh, which can widen a narrow gap by about 0.05 eV.", "Within 0.3 eV of their bottom, the conduction bands have minima at a point near k = (0.24, 0, 0.01) (4 valleys), at a point near k = (0, 0, 0.72) (2 valleys, 0.11 eV higher), at a point near k = (0.14, 0.14, 0.78) (8 valleys, 0.18 eV higher), at a point near k = (0.35, 0, 0.85) (8 valleys, 0.25 eV higher) and further off at other points. Here k is in the reciprocal axes of the conventional cell. Valleys with a barrier of under 15 meV between them count as one.", "If the real crystal has a gap, even HSE06 may leave it too narrow or closed, since the structure was relaxed without one, which can move the bonds that set it.", "The undoped crystal's own electrons and holes change the coefficient by 10 μV/K or more up to 10²¹ per cm³ at 300 K, up to 10²¹ at 600 K and up to 10²¹ at 900 K, and the second set's often at heavier doping and lower temperature too. Those values hang on the overlap, and on giving electrons and holes the same relaxation time.", "The undoped values hang on the overlap, and the coefficient above all on the assumption that electrons and holes have the same relaxation time. At 600 and 900 K the two sets disagree even in its sign, so the bands alone don't settle it.", "The highest power factor is sought among the dopings of 10¹⁷ to 10²¹ per cm³ that give the coefficient the carriers' own sign, and leave the Fermi level within 0.5 eV of the overlap. At 900 K it is still rising at one of those limits. At 300, 600 and 900 K its coefficient is under 100 μV/K in size, so the carriers' own conduction of heat would leave a poor thermoelectric."]}, "run_times": {"this_property": ["r²SCAN+SOC single point with band energies, 13 runs (12 atoms, 200 k-points): from 13 s (bands at 5 k-points) to 78 s (bands at 84 k-points) on 16 vCPUs, summing to 7.3 min.", "Gaussian-process model of a hybrid's correction to the bands, 5 runs: 2 s each on 4 vCPUs (AMD EPYC), summing to 10 s.", "HSE06+SOC single point with band energies, 4 runs (12 atoms, 16 k-points, light settings): from 97 s to 3.4 min (both of those: bands at 12 k-points) on 16 vCPUs, summing to 9.2 min.", "BoltzTraP2, band interpolation and Boltzmann transport (12 atoms, 11 bands, 624 irreducible k-points): 11 s on 4 vCPUs (AMD EPYC).", "BoltzTraP2, band interpolation and search for valleys (12 atoms, 11 bands, 624 irreducible k-points): 9 s on 4 vCPUs (AMD EPYC).", "Together these used 4.4 vCPU-hours."]}}